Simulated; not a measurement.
{"formula": "Sr2Pd6SiSb", "space_group": "C2/m", "property": "Mössbauer parameters", "of": {"nucleus": "121Sb"}, "method": {"name": "r²SCAN", "program": "dft", "known_error": "In our tests its isomer shifts missed 16 measured ones by 0.5 mm/s on average, and its quadrupole couplings missed 83 measured ones of various elements, three of them Sb's, by 10% in the median."}, "notes": ["The parameters are for atoms at rest. Velocities are for the γ ray of 37.13 keV. The coupling is eQVzz, for the ground level's tabulated quadrupole moment Q of −543 mb (Stone, IAEA, INDC(NDS)-0833, 2021).", "The isomer shift is against InSb, from the density at the nucleus by a straight line that is fitted to the measured shifts of 16 sites. In our tests that line put InSb itself at +0.47 mm/s, and not at zero. How well it ranks similar crystals hasn't been tested.", "Spin–orbit coupling is left out, which can move the gradients at and beside Sb. In our tests it moved some heavy elements' by next to nothing, and Bi's in Bi₂Se₃ by over half."], "structure": {"cell": {"a": 11.831, "b": 5.691, "c": 8.221, "beta": 128.78}, "sites": [["Sr", "4i", 0.2477, 0, 0.711], ["Pd", "4i", 0.2439, 0, 0.1222], ["Pd", "8j", 0.0227, 0.2459, 0.7881], ["Si", "2a", 0, 0, 0], ["Sb", "2d", 0, 0.5, 0.5]], "relaxed_in": "r²SCAN", "starting_structure": "a calculated one from the Alexandria database"}, "values": {"sites": {"Sb": {"isomer_shift_mm_per_s": 2.25, "quadrupole_coupling_mm_per_s": -4.28, "Vzz_1e21_V_per_m2": 9.75, "asymmetry": 0.32, "Vzz_axis": "at 69° to its shortest bond (to Pd)"}}}, "ground_state": {"method": "r²SCAN", "program": "dft", "energy_above_hull_meV_per_atom": 79, "magnetic_order": "none"}, "notes_on_the_results": {"notes": ["By Löwdin's projections, Sb's valence shell holds 1.46 s and 3.64 p electrons, of which the p orbital along the axis of Vzz holds 1.18 electrons, and the two across it 1.23 each on average. These counts move charge from anions to cations, so they compare only between sites with like neighbours, and to about 0.03 electron. In our tests an imbalance of under 0.2 electron followed the gradient poorly. In a few test crystals an s electron was worth about −19 mm/s of shift, and a p electron +1."]}, "run_times": {"this_property": ["r²SCAN single point with electric field gradients, 2 runs (10 atoms): 26 s (900 k-points) and 78 s (2,025 k-points) on 16 vCPUs (Intel Xeon).", "r²SCAN single point (10 atoms, 420 k-points): 24 s on 16 vCPUs (Intel Xeon).", "Together these used 34 vCPU-minutes."]}}